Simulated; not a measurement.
{"material": "amorphous SiO₂/largely crystalline HfO₂ with an oxide layer of 50% Sn and 50% Te", "family": "dipole layers between amorphous silica and largely crystalline hafnia", "design": {"dopant": "Sn", "codopant": "Te", "share": 50}, "added_cations_1e14_per_cm2": {"Sn": 3.63, "Te": 3.63}, "method": "Learned potentials made this structure. NEP89 quenched the two films, and PET-MAD relaxed them, and then, with every mass set to 25 u, melted the middle of the stack at 5000 K, held it at 3200 K for 4.5 ps, cooled it to 1400 K in 9 ps and then to 100 K, and relaxed it. r²SCAN at 500 eV (PAW, Γ point, dipole correction) then relaxed it for up to 12 steps, towards 0.12 eV/Å. Atoms tagged 0 stayed where the potentials put them, and those tagged 2 moved as one body. The undoped stacks' and crystalline oxides' values were calculated beforehand in the DFT code, with the same PAW files. A threshold shift is the vacuum step of a blank, which is the same stack with a layer of HfO₂, less this stack's.", "check_against_measurements": "This method missed its check: for six elements, differences between mean shifts were 0.32 V off, where 0.25 was allowed and predicting no change gives 0.44. That supports a large change's direction, and not its size. The other quantities are unchecked. No measured shift was compared for Sn. No measured shift was compared for Te.", "limits": "There is no silicon channel, gate metal or fixed charge, and the layer was put at the interface by hand. The potentials have no explicit long-range electrostatics. PET-MAD's energies favour large dipoles more than r²SCAN's do, so it probably exaggerates differences between layers. The slab's free faces can set its gap. The melt's height is fixed by an assumed volume for each oxide, which the added thickness mostly repeats.", "note": "This is one small glass. Its step scatters from glass to glass by 0.6 to 1.2 V, depending on the layer, so only the mean of many is a prediction. A state's shares are as the DFT code divides it among the atoms, and another division would give other shares.", "zero_of_the_shifts": "The blank only adds HfO₂ to HfO₂, which should shift nothing, yet its vacuum step lies 0.26 ± 0.05 V from that of the stack with no layer, for an unknown cause. So the zero of these shifts is unsure by about that much, and those from the blank were mostly more negative than the measured ones.", "threshold_shift_of_all_cells_V": {"mean": -0.39, "standard_error": 0.078, "cells": 126, "mean_from_the_stack_with_no_layer": -0.134}, "r2SCAN": {"vacuum_step_hafnia_less_silica_eV": -0.875, "slab_gap_eV": 2.877, "highest_filled_state_shares": {"O": 0.95, "Si": 0.0, "Hf": 0.04, "Sn": 0.0, "Te": 0.0}, "lowest_empty_state_shares": {"O": 0.54, "Si": 0.02, "Hf": 0.01, "Sn": 0.26, "Te": 0.17}, "threshold_shift_V": -0.553, "largest_force_left_eV_per_angstrom": 0.106, "dopants": {"Sn": {"effective_coordination_number": 4.03, "oxygen_bond_angstrom": 1.954, "share_of_its_oxygens_on_Si": 0.64, "share_of_its_oxygens_on_Hf": 0.07}, "Te": {"effective_coordination_number": 3.15, "oxygen_bond_angstrom": 1.91, "share_of_its_oxygens_on_Si": 0.33, "share_of_its_oxygens_on_Hf": 0.33}}, "Si_O_Si_bridges": 40, "oxygens_on_one_Si": 16, "O_O_bonds": 0}, "structure_from_the_learned_potentials": {"cell_angstrom": [10.5, 10.5, 30.0], "elements": "O Si Si Si O O O Si O O O Si Si O Si O Si Si Si O Si O O Si O O O Si Si O O O O O Si O O Si O O Si O O O O Si O O Si O O O O Si O Si O O O Si Si O O Si O O O O O O O O O O O O O O O Hf O O O Hf O O O Hf O O Hf O Hf O O O O Hf O O O Hf O O Hf O O Hf Hf Hf O O O Hf O Hf O O O O O Hf Hf Hf Hf O O O Hf Hf O O Hf O O O Hf Hf Hf O Hf O O O O O O O Sn O Te O Sn O Sn Sn O O O O Te O O Te O O O Te", "tags": "001111000001101110010001101001100011101001111100110101001111100011011110122121111112121212212111211222211221211221212212121221111222122211212221111111111111111111111111", "positions_angstrom": [[3.377, 3.662, 6.058], [4.443, 4.417, 7.042], [7.351, 6.796, 9.072], [4.644, 2.409, 11.317], [3.973, 1.571, 15.887], [3.462, 9.758, 13.452], [4.053, 10.207, 8.507], [3.452, 9.07, 7.504], [10.32, 10.194, 5.872], [0.429, 7.787, 7.155], [9.6, 4.135, 7.37], [4.58, 8.985, 12.584], [5.083, 10.328, 9.734], [0.727, 4.237, 5.415], [6.196, 8.555, 17.27], [4.73, 1.821, 12.805], [0.372, 7.919, 11.404], [1.226, 7.245, 8.504], [0.24, 4.218, 8.488], [5.362, 3.853, 10.963], [5.361, 7.169, 6.987], [0.87, 9.965, 8.327], [9.397, 2.346, 5.381], [1.725, 4.294, 13.828], [0.888, 1.199, 10.139], [4.699, 8.564, 6.6], [9.549, 2.103, 12.032], [9.644, 3.925, 5.783], [10.428, 0.563, 9.002], [0.188, 9.394, 12.0], [9.07, 0.062, 9.672], [4.219, 6.012, 6.92], [7.773, 5.666, 8.014], [6.551, 6.678, 5.995], [3.434, 3.101, 16.214], [5.212, 1.336, 10.27], [10.254, 3.826, 9.998], [0.819, 9.331, 6.827], [2.762, 7.096, 18.814], [2.749, 7.837, 8.342], [1.814, 3.294, 6.261], [8.32, 8.093, 9.176], [2.848, 3.317, 14.608], [8.615, 9.765, 13.903], [7.3, 6.572, 13.085], [3.057, 6.44, 12.138], [6.019, 4.172, 6.65], [0.948, 5.666, 8.6], [7.898, 9.494, 9.875], [6.543, 9.984, 9.157], [9.992, 1.498, 7.749], [1.722, 7.31, 12.021], [1.41, 1.772, 5.851], [3.962, 4.28, 10.159], [2.364, 9.515, 6.376], [7.235, 5.285, 6.505], [5.061, 7.269, 17.49], [3.164, 2.978, 10.835], [0.573, 7.882, 9.823], [10.038, 3.612, 11.615], [8.258, 6.097, 11.867], [4.112, 3.984, 8.567], [5.928, 7.349, 8.514], [10.37, 1.303, 6.167], [7.35, 6.115, 10.528], [0.936, 3.864, 12.447], [1.483, 3.366, 7.859], [7.665, 9.372, 11.461], [4.648, 9.441, 11.029], [8.865, 4.607, 12.133], [3.392, 5.696, 10.707], [8.346, 4.826, 5.388], [10.333, 9.584, 19.008], [3.338, 5.313, 22.802], [10.337, 0.062, 22.798], [1.574, 3.954, 20.797], [6.837, 7.84, 22.611], [4.97, 6.782, 20.979], [3.35, 4.548, 19.117], [3.368, 8.101, 20.532], [5.218, 9.225, 20.426], [1.497, 1.413, 20.937], [2.515, 6.022, 16.456], [10.338, 3.839, 24.187], [3.316, 1.566, 19.054], [8.586, 2.545, 24.558], [10.416, 4.212, 18.882], [1.587, 1.175, 23.081], [9.541, 6.843, 14.736], [5.087, 7.797, 24.567], [3.338, 3.837, 24.184], [1.465, 1.242, 13.63], [5.089, 1.174, 23.081], [7.253, 8.781, 18.524], [8.589, 6.658, 20.942], [1.572, 9.176, 20.8], [3.336, 2.586, 22.598], [8.518, 10.488, 19.162], [5.069, 1.47, 20.954], [1.591, 4.985, 24.618], [3.337, 0.059, 22.795], [8.587, 6.431, 23.098], [1.587, 2.545, 24.552], [8.581, 3.904, 20.66], [1.602, 0.132, 19.332], [8.588, 10.242, 24.615], [10.338, 5.315, 22.806], [6.78, 7.81, 20.477], [10.336, 9.094, 24.194], [10.36, 2.862, 20.484], [7.017, 3.759, 18.598], [5.088, 2.544, 24.553], [10.33, 2.59, 22.6], [8.661, 5.379, 19.164], [5.088, 4.984, 24.617], [10.281, 8.106, 20.511], [10.328, 7.842, 22.612], [8.585, 7.798, 24.573], [8.446, 9.159, 20.682], [6.836, 2.588, 22.599], [3.23, 9.514, 18.948], [8.587, 1.178, 23.084], [6.902, 2.675, 20.399], [5.09, 6.426, 23.095], [6.839, 3.837, 24.186], [5.339, 9.911, 17.302], [2.057, 3.067, 17.118], [1.636, 6.644, 20.986], [4.881, 0.251, 19.139], [3.338, 9.093, 24.19], [6.84, 5.313, 22.803], [1.589, 10.24, 24.612], [1.52, 5.424, 19.356], [5.086, 10.24, 24.613], [1.585, 7.798, 24.565], [8.589, 4.986, 24.619], [5.332, 4.905, 18.592], [3.411, 2.961, 20.507], [6.838, 9.092, 24.193], [4.638, 3.964, 16.831], [1.588, 6.428, 23.095], [6.838, 0.06, 22.798], [3.335, 7.838, 22.61], [8.534, 3.225, 15.4], [6.834, 1.079, 14.759], [4.285, 7.4, 12.591], [2.768, 5.429, 13.351], [9.554, 7.067, 11.774], [3.375, 1.13, 14.078], [8.532, 5.581, 17.177], [3.139, 7.633, 17.003], [6.761, 1.114, 19.04], [9.362, 5.08, 15.552], [1.462, 0.302, 17.084], [0.527, 0.782, 12.006], [7.976, 7.928, 14.328], [0.61, 4.47, 14.968], [8.718, 1.354, 20.759], [8.632, 0.888, 17.075], [6.009, 9.318, 13.384], [0.515, 1.871, 16.876], [6.762, 6.259, 19.158], [0.079, 1.667, 18.767], [7.306, 2.044, 16.319], [5.272, 3.921, 20.414], [6.921, 8.169, 15.91], [10.337, 6.717, 19.072], [7.294, 0.225, 12.949]]}, "structure_after_r2SCAN": {"cell_angstrom": [10.5, 10.5, 30.0], "elements": "O Si Si Si O O O Si O O O Si Si O Si O Si Si Si O Si O O Si O O O Si Si O O O O O Si O O Si O O Si O O O O Si O O Si O O O O Si O Si O O O Si Si O O Si O O O O O O O O O O O O O O O Hf O O O Hf O O O Hf O O Hf O Hf O O O O Hf O O O Hf O O Hf O O Hf Hf Hf O O O Hf O Hf O O O O O Hf Hf Hf Hf O O O Hf Hf O O Hf O O O Hf Hf Hf O Hf O O O O O O O Sn O Te O Sn O Sn Sn O O O O Te O O Te O O O Te", "tags": "001111000001101110010001101001100011101001111100110101001111100011011110122121111112121212212111211222211221211221212212121221111222122211212221111111111111111111111111", "positions_angstrom": [[3.377, 3.662, 6.058], [4.443, 4.417, 7.042], [7.342, 6.784, 9.073], [4.588, 2.327, 11.342], [3.671, 1.35, 15.889], [3.374, 9.649, 13.244], [4.053, 10.207, 8.507], [3.452, 9.07, 7.504], [10.32, 10.194, 5.872], [0.429, 7.787, 7.155], [9.6, 4.135, 7.37], [4.496, 8.798, 12.464], [5.097, 10.251, 9.728], [0.727, 4.237, 5.415], [5.598, 8.102, 17.094], [4.599, 1.795, 12.85], [0.285, 7.858, 11.399], [1.226, 7.245, 8.504], [0.24, 4.218, 8.488], [5.28, 3.783, 10.993], [5.361, 7.169, 6.987], [0.87, 9.965, 8.327], [9.397, 2.346, 5.381], [1.536, 4.136, 13.813], [0.888, 1.175, 10.147], [4.699, 8.564, 6.6], [9.456, 1.995, 11.95], [9.644, 3.925, 5.783], [10.428, 0.563, 9.002], [0.033, 9.326, 11.99], [9.078, 0.037, 9.669], [4.219, 6.012, 6.92], [7.773, 5.666, 8.014], [6.551, 6.678, 5.995], [3.045, 2.856, 16.204], [5.232, 1.206, 10.393], [10.204, 3.788, 9.96], [0.819, 9.331, 6.827], [2.187, 6.465, 18.604], [2.749, 7.837, 8.342], [1.814, 3.294, 6.261], [8.326, 8.064, 9.186], [2.632, 3.162, 14.591], [8.429, 9.46, 14.036], [7.212, 6.382, 13.046], [2.902, 6.299, 12.138], [6.019, 4.172, 6.65], [0.948, 5.666, 8.6], [7.903, 9.473, 9.868], [6.561, 9.968, 9.129], [9.992, 1.498, 7.749], [1.628, 7.257, 12.034], [1.41, 1.772, 5.851], [3.891, 4.178, 10.159], [2.364, 9.515, 6.376], [7.235, 5.285, 6.505], [4.484, 6.843, 17.352], [3.128, 2.826, 10.75], [0.549, 7.864, 9.822], [9.97, 3.501, 11.559], [8.204, 5.984, 11.842], [4.112, 3.984, 8.567], [5.928, 7.349, 8.514], [10.37, 1.303, 6.167], [7.31, 6.058, 10.501], [0.887, 3.688, 12.357], [1.483, 3.366, 7.859], [7.64, 9.313, 11.445], [4.644, 9.232, 10.91], [8.803, 4.492, 12.097], [3.225, 5.547, 10.71], [8.346, 4.826, 5.388], [9.757, 9.065, 18.846], [2.772, 4.668, 22.64], [9.771, -0.583, 22.636], [0.975, 3.346, 20.7], [6.27, 7.195, 22.449], [4.394, 6.081, 20.677], [2.757, 3.967, 19.099], [2.792, 7.479, 20.355], [4.639, 8.607, 20.29], [0.955, 0.789, 20.79], [2.14, 5.507, 16.144], [9.772, 3.194, 24.025], [2.767, 0.974, 18.902], [8.02, 1.9, 24.397], [9.839, 3.634, 18.759], [1.021, 0.53, 22.919], [9.258, 6.524, 14.944], [4.52, 7.152, 24.405], [2.772, 3.192, 24.022], [1.343, 1.033, 13.655], [4.523, 0.53, 22.919], [6.644, 8.342, 18.35], [8.031, 6.065, 20.795], [1.011, 8.562, 20.616], [2.77, 1.941, 22.436], [7.928, 9.937, 18.98], [4.501, 0.834, 20.803], [1.025, 4.34, 24.456], [2.771, -0.586, 22.633], [8.021, 5.786, 22.936], [1.02, 1.9, 24.39], [8.049, 3.309, 20.57], [1.063, -0.463, 19.162], [8.022, 9.597, 24.453], [9.772, 4.67, 22.644], [6.244, 7.287, 20.32], [9.77, 8.45, 24.032], [9.802, 2.254, 20.34], [6.435, 3.328, 18.63], [4.521, 1.899, 24.391], [9.764, 1.945, 22.438], [8.086, 4.777, 19.052], [4.522, 4.339, 24.455], [9.707, 7.535, 20.348], [9.762, 7.197, 22.45], [8.019, 7.154, 24.411], [7.878, 8.585, 20.509], [6.27, 1.943, 22.437], [2.69, 8.899, 18.794], [8.021, 0.533, 22.922], [6.335, 2.101, 20.286], [4.524, 5.782, 22.933], [6.273, 3.192, 24.024], [4.734, 9.447, 17.094], [1.605, 2.657, 16.99], [1.079, 6.047, 20.837], [4.324, -0.325, 18.994], [2.771, 8.448, 24.028], [6.273, 4.668, 22.641], [1.022, 9.595, 24.45], [0.934, 4.817, 19.256], [4.52, 9.595, 24.451], [1.019, 7.154, 24.403], [8.023, 4.341, 24.457], [4.747, 4.506, 18.753], [2.82, 2.339, 20.388], [6.272, 8.448, 24.031], [4.184, 3.703, 16.931], [1.022, 5.783, 22.933], [6.272, -0.585, 22.636], [2.769, 7.193, 22.448], [8.218, 2.74, 15.157], [6.409, 0.633, 14.811], [4.173, 7.224, 12.537], [2.558, 5.308, 13.35], [9.498, 6.955, 11.763], [3.275, 0.943, 14.036], [8.021, 4.874, 17.027], [2.583, 7.107, 16.84], [6.186, 0.595, 18.877], [8.995, 4.626, 15.427], [1.07, -0.221, 16.906], [0.448, 0.703, 11.981], [7.748, 7.635, 14.438], [0.26, 4.138, 14.795], [8.17, 0.756, 20.57], [8.154, 0.553, 17.027], [5.913, 9.076, 13.277], [0.167, 1.364, 16.71], [6.29, 5.839, 18.935], [-0.265, 1.171, 18.574], [6.926, 1.761, 16.228], [4.679, 3.304, 20.419], [6.359, 7.68, 15.758], [9.778, 6.16, 18.911], [7.206, -0.017, 13.028]]}, "run_times": ["melt and quench of 2 cells with the learned potential PET-MAD, 64 runs (168 atoms): 2,907 to 5,144 s each on 4 vCPUs (AMD EPYC).", "r²SCAN relaxation, 128 runs (168 atoms): 144 to 926 s each on 16 vCPUs (AMD EPYC, Intel Xeon).", "HSE06 single point, 4 runs (168 atoms): 432 to 620 s each on 16 vCPUs (AMD EPYC)."]}